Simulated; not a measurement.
{"formula": "BaCa3F8", "space_group": "Pm-3m", "property": "orbital make-up of the electronic states", "method": {"name": "r²SCAN, with Löwdin's projections of the states", "program": "our DFT code", "known_error": "In our tests on 61 crystals, our DFT code and VASP agreed within 0.05 eV on a centre and 1 point on a share nine times in ten, but another choice of orbitals often changes a share by 10 to 60% of itself, and typically moves a centre by 0.1 eV, or by 0.3 for an early metal's d and 0.7 for a metal's p."}, "notes": ["Our DFT code projects the states on free atoms' orbitals, made orthogonal by Löwdin's method, and our own script averages over energy, so counts and shares are approximate.", "A shell's centre is the mean energy of the middle 80% of its filled states, over all its element's atoms, and its marks are the means around their 10% and 90% points. Its count includes its share of the bonds, so a formally empty shell has one too.", "What a shell has below the lowest energy that is counted, as in the 2s bands of N, O and F, is left out, so its count can be short.", "Energies are from the valence-band top, and states are counted down to −12 eV, or −17 for Ba 5p. A shell may have gaps between its marks, so its centre is a mean and needn't be a level. Weight in a distant band can pull a mark far out, and the centre too.", "The shares of the highest filled and the lowest empty state are means over any states that are degenerate with them. Those within 0.3 eV can differ, since a flatter band nearby can outweigh that state.", "The empty d shells of Ba and Ca are projected on for the shares, and not for the counts.", "The d shells of Ba and Ca are wide enough to take in part of the neighbours' states, so their weight in the filled states can be too high.", "These states are calculated without spin–orbit coupling, which would split Ba 5p.", "The remaining notes are on the crystal's structure and ground state.", "The gap of a halide in r²SCAN is typically 25 to 35% too narrow, by our tests."], "caution": "Some of these results are doubtful; see the notes after them.", "values": {"filled_shells": {"Ba 5p": {"electrons_per_atom": 5.9, "centre_eV": -8.07, "lower_mark_eV": -8.1, "upper_mark_eV": -5.3}, "F 2p": {"electrons_per_atom": 5.8, "centre_eV": -1.31, "lower_mark_eV": -2.2, "upper_mark_eV": -0.5}}, "shares_within_0.3_eV_of_the_valence_band_top_percent": {"F 2p": 93, "the rest": 6}, "shares_within_0.3_eV_of_the_conduction_band_bottom_percent": {"Ca 3d": 12, "F 2p": 3, "the rest": 85}, "shares_of_the_highest_filled_state_percent": {"F 2p": 93, "the rest": 7}, "shares_of_the_lowest_empty_state_percent": {"Ca 3d": 10, "F 2p": 2, "the rest": 88}}, "structure": {"cell": {"a": 5.643}, "sites": [["Ba", "1a", 0, 0, 0], ["Ca", "3c", 0, 0.5, 0.5], ["F", "8g", 0.2632, 0.2632, 0.2632]], "relaxed_in": "r²SCAN", "starting_structure": "a calculated one from the Alexandria database"}, "ground_state": {"method": "r²SCAN", "program": "our DFT code", "energy_above_hull_meV_per_atom": 57, "magnetic_order": "none"}, "notes_on_the_results": {"notes": ["The highest energy at which Ba 5p holds most of the states is −7.99 eV, and the next band begins 5.15 eV above that.", "The rest of the states lies in shells that aren't named, such as most elements' outer s, or in no orbital, as between the atoms. At the conduction-band bottom it is so large that the named shells are a poor description. Most metals' empty p shells aren't projected on, so their neighbours' counts and shares take in part of that weight."]}, "run_times": {"this_property": ["Our DFT code, r²SCAN single point with density of states, 2 runs (12 atoms, 5×5×5 k-mesh, 10×10×10 k-mesh for the density of states): 7 s each on 16 vCPUs (AMD EPYC).", "Of these, the runs added for the analysis of the shells (methods run: r²SCAN) used 1.9 vCPU-minutes.", "Of these, the runs added for the analysis of the band edges (methods run: r²SCAN) used 1.9 vCPU-minutes.", "A calculation may also rest on runs that weren't added for it."]}}